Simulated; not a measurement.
{"formula": "BaCu2Sn2", "space_group": "P4/nmm", "property": "electric field gradients and quadrupole couplings", "method": {"name": "r²SCAN", "program": "dft", "known_error": "In our tests on 74 crystals, 83 quadrupole couplings of various elements lay typically 10% from the measured ones, and within 25% four times in five, though small ones can be far off."}, "notes": ["The gradients are for atoms at rest. Vzz is the tensor's principal value of largest size. A coupling is the size of eQVzz/h, for the isotope's tabulated quadrupole moment Q (Stone, IAEA, INDC(NDS)-0833, 2021). A site's number counts its element's sites in the structure's order.", "Spin–orbit coupling is left out, which can move the gradients at and beside Sn. In our tests it moved some heavy elements' by next to nothing, and Bi's in Bi₂Se₃ by over half."], "caution": "Some of these results are doubtful; see the notes after them.", "structure": {"origin_choice": 2, "cell": {"a": 4.64, "c": 10.922}, "sites": [["Ba", "2c", 0.25, 0.25, 0.2422], ["Cu", "2a", 0.75, 0.25, 0], ["Cu", "2c", 0.25, 0.25, 0.6313], ["Sn", "2b", 0.75, 0.25, 0.5], ["Sn", "2c", 0.25, 0.25, 0.8813]], "relaxed_in": "r²SCAN", "starting_structure": "a calculated one from the Open Quantum Materials Database"}, "values": {"sites": {"Ba": {"Vzz_1e21_V_per_m2": 3.15, "asymmetry": 0.0, "isotope": "137Ba", "quadrupole_coupling_size_MHz": 18.0, "highest_NQR_line_MHz": 8.99}, "Cu1": {"Vzz_1e21_V_per_m2": -0.3, "asymmetry": 0.0, "Vzz_axis": "along c", "isotope": "63Cu", "quadrupole_coupling_size_MHz": 1.62, "highest_NQR_line_MHz": 0.811}, "Cu2": {"Vzz_1e21_V_per_m2": -0.62, "asymmetry": 0.0, "Vzz_axis": "along c (towards a neighbouring Sn)", "isotope": "63Cu", "quadrupole_coupling_size_MHz": 3.3, "highest_NQR_line_MHz": 1.65}, "Sn1": {"Vzz_1e21_V_per_m2": -17.5, "asymmetry": 0.0}, "Sn2": {"Vzz_1e21_V_per_m2": 3.99, "asymmetry": 0.0}}}, "ground_state": {"method": "r²SCAN", "program": "dft", "energy_above_hull_meV_per_atom": 65, "magnetic_order": "none"}, "notes_on_the_results": {"notes": ["At Cu2, a coarser mesh of k-points changes the gradient by 7%.", "By Löwdin's projections, Cu1's d orbitals hold 9.74 electrons, and dxy + dx²−y² − (dxz + dyz)/2 − dz² is −0.01, with z along the axis of Vzz; Cu2's d orbitals hold 9.74 electrons, and dxy + dx²−y² − (dxz + dyz)/2 − dz² is −0.02, with z along the axis of Vzz. These counts move charge from anions to cations, so they compare only between sites with like neighbours, and to about 0.03 electron. A positive imbalance makes Vzz more positive, but uneven p orbitals, which aren't counted, often outweigh it.", "At Ba, Sn1 and Sn2, a coarser mesh of k-points may change the gradient by up to a quarter, or by 0.04 × 10²¹ V/m² where it is small.", "The remaining notes are on the crystal's structure and ground state.", "Another structure of this formula, one built by analogy with a form of SrCu₂Sn₂, in space group C2/m, lies 30 meV per atom below the crystal."]}, "run_times": {"this_property": ["r²SCAN single point with electric field gradients (10 atoms, 1,620 k-points): 35 s on 16 vCPUs (Intel Xeon).", "r²SCAN single point with electric field gradients (10 atoms, 784 k-points): 65 s on 4 vCPUs (Intel Xeon).", "r²SCAN single point (10 atoms, 384 k-points): 52 s on 4 vCPUs (Intel Xeon).", "Together these used 17 vCPU-minutes."]}}